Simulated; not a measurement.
{"formula": "Sc2TiAl3", "space_group": "Imma", "property": "relaxed structure and formation energy", "method": {"name": "r²SCAN", "program": "dft", "known_error": "On alloys and other crystals with few anions or none in our tests, it missed measured formation enthalpies by 0.05 eV per atom and volumes by 1.5% on average. Its competing phases and elements may have used any of our builds. Put on one zero, their energies agreed within 0.13 meV per atom in nine of ten, but about one magnetic run in fifty ended in another state."}, "notes": ["A learned potential took the relaxation's first steps, and DFT finished it. No distortion of lower symmetry was looked for, except any that an order of spins or orbitals brings, so the crystal may be unstable against one.", "The hull is built from a list of measured and predicted phases of these elements, in the same method. Most of those were relaxed by a learned potential and then loosely by DFT, which in a few left the potential's cell as it was.", "In our tests the cohesive energies of 22 transition metals missed by 0.4 eV per atom on average, and a compound carries its elements' errors in proportion.", "The states at the Fermi level are averaged over about 0.1 eV.", "A label such as Sc1 counts that element's sites, in the structure's order.", "The formation energy is relative to hcp Sc (ferromagnetic in r²SCAN, unlike the real metal; the moments lower that metal by about 40 meV per Sc atom), ω-Ti (lower in r²SCAN than its usual form) and fcc Al.", "Our list of phases has no other structure of this formula, so none was compared.", "r²SCAN can give a metal moments that are too large, or that the real one lacks, and can choose the wrong order."], "structure": {"cell": {"a": 4.769, "b": 6.383, "c": 14.336}, "sites": [["Sc", "4e", 0, 0.25, 0.1687], ["Sc", "4e", 0, 0.25, 0.4949], ["Ti", "4e", 0, 0.25, 0.8382], ["Al", "4a", 0, 0, 0], ["Al", "8h", 0, 0.0282, 0.6705]], "relaxed_in": "r²SCAN", "before_relaxation": {"source": "a calculated one from the Alexandria database", "space_group": "Imma", "cell": {"a": 4.764, "b": 6.453, "c": 14.195}, "sites": [["Sc", "4e", 0, 0.25, 0.1693], ["Sc", "4e", 0, 0.25, 0.4944], ["Ti", "4e", 0, 0.25, 0.8372], ["Al", "4a", 0, 0, 0], ["Al", "8h", 0, 0.0279, 0.6701]]}}, "values": {"formation_energy_eV_per_atom": -0.398, "energy_above_hull_meV_per_atom": 69, "cohesive_energy_eV_per_atom": 4.32, "band_gap_eV": 0.0, "states_at_fermi_level_per_eV_per_atom": 0.49, "unenhanced_sommerfeld_coefficient_mJ_per_K2_per_mol_of_atoms": 1.15, "density_g_per_cm3": 3.33, "volume_Å3_per_atom": 18.19, "magnetic_order": "antiferromagnetic", "kind_of_order_is_decided_in_this_method": true, "net_moment_μB_per_formula_unit": 0.0, "dimensions_of_bonding": 3, "is_polar": false, "nearest_neighbours_Å": {"Ti–Al": 2.78, "Sc–Al": 2.87}, "neighbours": {"Sc1": "8 Al (2 at 2.90, 2 at 2.91 and 4 at 2.97 Å), 2 Ti at 3.19 Å and 4 Sc at 3.34 Å", "Sc2": "8 Al (4 at 2.87, 2 at 2.89 and 2 at 2.96 Å), 4 Sc (2 at 3.19 and 2 at 3.34 Å) and 2 Ti at 3.38 Å", "Ti": "8 Al (4 at 2.78, 2 at 2.79 and 2 at 2.82 Å), 4 Sc (2 at 3.19 and 2 at 3.38 Å) and 2 Ti at 3.48 Å", "Al1": "2 Ti at 2.82 Å, 6 Sc (4 at 2.87 and 2 at 2.90 Å) and 2 Al at 3.19 Å", "Al2": "3 Ti (2 at 2.78 and 1 at 2.79 Å), 3 Al (1 at 2.83 and 2 at 3.30 Å) and 5 Sc at 2.89 to 2.97 Å"}, "lowest_mixture_of_other_formulas": [{"formula": "ScAl", "space_group": "Pbam", "share_of_atoms": 0.667, "formation_energy_eV_per_atom": -0.479, "structure_is_from": "OQMD"}, {"formula": "TiAl", "space_group": "P4/mmm", "share_of_atoms": 0.333, "formation_energy_eV_per_atom": -0.444, "structure_is_from": "the Materials Project"}], "energy_above_that_mixture_meV_per_atom": 69}, "run_times": {"relaxation_and_ground_state": ["The learned potential PET-MAD, first guess at the structure, which DFT may not use (12 atoms): 8 s on 4 vCPUs (AMD EPYC).", "r²SCAN single point, 2 runs (12 atoms): 11 s (192 k-points, light settings) and 26 s (48 k-points, spin-polarised) on 4 vCPUs (Intel Xeon).", "r²SCAN single point, 15 runs (spin-polarised): from 5 s (12 atoms, 240 k-points, light settings) to 1.7 min (24 atoms, 288 k-points) on 16 vCPUs, summing to 7.1 min.", "r²SCAN relaxation, 2 runs (spin-polarised): 25 s (12 atoms, 200 k-points, 7 steps) and 45 s (24 atoms, 120 k-points, 5 steps) on 16 vCPUs (Intel Xeon).", "r²SCAN single point (24 atoms, 120 k-points, spin-polarised, light settings): 1.7 min on 16 vCPUs (Intel Xeon).", "r²SCAN single point with band energies (24 atoms, 288 k-points, bands at 178 k-points, spin-polarised): 3.8 min on 16 vCPUs (Intel Xeon).", "Together these used 3.7 vCPU-hours."]}}